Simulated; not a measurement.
{"molecule": "SF5Cl", "what": "The cross section and rate for the ionisation of chloropentafluorosulfur by electrons, with its polarisability, in the gas", "formula": "ClF5S", "about": "Each species is calculated as one molecule in vacuum, in its lowest form found. Molecules are chosen to fill series, and some have never been made.", "series": ["The ions of MF5Cl, in the gas", "The ions of SF5X, in the gas", "The ions of SFₙCl, in the gas"], "method": {"structure": "The lowest form found of the neutral, a singlet, from starts that the learned potential OrbMol-v2 proposed. It was relaxed in ωB97X-D3(BJ), in PySCF.", "cross_section": "The binary-encounter-Bethe (BEB) model of Kim and Rudd (Phys. Rev. A 50, 3954), a formula with no fitted constant, on the binding and kinetic energies of Hartree–Fock orbitals from PySCF 2.15.1. Those are in def2-TZVP. The level with the largest share (94%) of the orbital that ωB97X-D3(BJ)'s ion lacks is moved to ωB97M-V's vertical ionisation energy, as is any that lies above that, and the others keep Hartree–Fock's energies, which are often too deep. The rates depend strongly on those levels, so they're rougher than the peak. It's the total over all the ions that a collision gives, but leaves out excitation followed by autoionisation. Orbitals of like energies are listed together. Atoms beyond Ne have that basis uncontracted, and SBKJC core potentials, after Huo and Kim (Chem. Phys. Lett. 319, 576). Ionisation from those cores is left out.", "on_G₀W₀'s_levels": "The same sum, on ωB97X-D3(BJ)'s orbitals in that basis, with their binding energies from PySCF's G₀W₀ (density-fitted, by analytic continuation), and with no level moved. Each estimates a band of the photoelectron spectrum, without spin–orbit coupling, though beyond about 20 eV a real band often breaks up into satellites. Levels that DFT puts deeper than 40 eV only keep DFT's energies, and are marked so. A level's make-up is Löwdin's, in the free atoms' orbitals.", "dipole_and_polarisability": "ωB97M-V without its VV10 term, in PySCF, with all electrons in x2c-TZVPPall and diffuse functions. The polarisability is the electronic part alone, from the dipole in small static fields."}, "checks_against_measurements": ["On 13 measured peak cross sections of main-group molecules (etchants, CO2 and halides of Si, Ga, Ge and Sn), BEB on Hartree–Fock's levels is off by a mean of 1.54 Å² (20.6%), and it misses the limits that were set beforehand (20% in values, 50% in their differences, and 85% of those with the right sign). Its mean signed error is -9.8%, and its largest is 3.71 Å². Its differences between related molecules are 38% off, and 10 of the 11 that are clearly not zero have the right sign. On those 13, BEB on G₀W₀'s levels is off by 22.7%, and misses the limits too. On 7 more (alcohols, oxides of nitrogen and C2H2), which are too few to judge, the two are off by 12.5% and 20.6%, or 16.1% and 19.5% with a rough value for SiMe4.", "The rates, and the cross sections away from the peak, aren't checked.", "On 240 measured photoelectron bands up to 20 eV, of 50 small closed-shell molecules with no metal (matched in order), G₀W₀ is off by a mean of 0.24 eV (1.6%) and at most 1.0 eV, which passes the limit of 3% that was set beforehand. On 58 measured first bands of closed shells, many with heavy atoms, G₀W₀ is off by a mean of 0.15 eV (1.3%) and at most 0.5 eV, which passes the limit of 3% that was set beforehand. Radicals' aren't checked.", "On 16 measured polarisabilities (of hydrides, halides, three metallocenes and OsO4), ωB97M-V is off by a mean of 0.31 Å³ (3.6%), which passes the limit of 6% that was set beforehand, as do its trends. It had no case like this one, so this counts as unchecked."], "vertical_ionisation_energy_eV": {"ωB97M-V": 12.73, "PBE0-D3(BJ)": 12.59, "r²SCAN-D4": 12.37, "B2GP-PLYP-D3(BJ)": 12.76, "CCSD(T)": 12.83}, "Hartree–Fock_orbitals_[binding_eV,kinetic_eV,electrons]": [[13.9, 29.2, 4, "moved to the ionisation energy"], [16.0, 50.6, 2], [18.3, 97.4, 2], [18.7, 93.1, 4], [19.4, 89.0, 8], [19.8, 86.2, 2], [21.7, 76.7, 4], [22.3, 75.5, 2], [23.6, 60.4, 2], [24.5, 70.9, 4], [28.7, 56.1, 2], [32.4, 27.9, 2], [45.0, 107.4, 4], [46.1, 99.3, 4], [49.0, 77.7, 2], [717.7, 1013.4, 10]], "BEB_cross_section_Å²": {"15 eV": 0.356, "20 eV": 1.29, "30 eV": 4.04, "50 eV": 7.39, "70 eV": 8.83, "100 eV": 9.48, "200 eV": 8.65, "500 eV": 5.69, "1000 eV": 3.62}, "its_peak": {"eV": 110, "Å²": 9.51}, "BEB_rate_coefficient_for_Maxwellian_electrons_m³_per_s": {"kT = 2 eV": {"value": 4.5e-17, "with_the_methods'_highest_and_lowest_ionisation_energies": [4.3e-17, 5.6e-17]}, "kT = 3 eV": {"value": 5.6e-16, "with_the_methods'_highest_and_lowest_ionisation_energies": [5.4e-16, 6.4e-16]}, "kT = 5 eV": {"value": 5.3e-15, "with_the_methods'_highest_and_lowest_ionisation_energies": [5.2e-15, 5.8e-15]}, "kT = 10 eV": {"value": 4e-14, "with_the_methods'_highest_and_lowest_ionisation_energies": [3.9e-14, 4.1e-14]}}, "on_G₀W₀'s_levels": {"G₀W₀_levels_[binding_eV,kinetic_eV,electrons,make-up]": [[13.0, 33.9, 4, "90% Cl 3p"], [14.9, 61.1, 2, "49% F 2p, 42% Cl 3p"], [15.6, 99.5, 2, "100% F 2p"], [16.2, 92.5, 4, "95% F 2p"], [16.8, 90.6, 6, "99% F 2p"], [17.4, 83.0, 2, "87% F 2p"], [18.1, 89.8, 2, "96% F 2p"], [18.9, 74.0, 4, "93% F 2p"], [19.4, 73.8, 2, "97% F 2p"], [21.3, 58.6, 2, "53% F 2p"], [22.0, 72.9, 4, "69% F 2p"], [25.5, 59.2, 2, "37% F 2p, 23% Cl 3s"], [28.1, 29.9, 2, "57% Cl 3s"], [38.7, 108.2, 4, "94% F 2s"], [39.7, 98.2, 4, "78% F 2s"], [41.5, 71.7, 2, "62% F 2s, 27% S 3s", "DFT's"], [675.6, 1012.8, 10, "100% F 1s", "DFT's"]], "BEB_cross_section_Å²": {"15 eV": 0.284, "20 eV": 1.68, "30 eV": 5.05, "50 eV": 8.85, "70 eV": 10.4, "100 eV": 11.1, "200 eV": 9.97, "500 eV": 6.5, "1000 eV": 4.11}, "its_peak": {"eV": 107, "Å²": 11.1}, "BEB_rate_coefficient_for_Maxwellian_electrons_m³_per_s": {"kT = 2 eV": 4.5e-17, "kT = 3 eV": 6.3e-16, "kT = 5 eV": 6.4e-15, "kT = 10 eV": 4.8e-14}, "agreement": "Its first level, at 12.96 eV, is 2% above ωB97M-V's vertical ionisation energy without its spin–orbit shift. Its peak is 16% above that on Hartree–Fock's levels, and its rate at kT = 3 eV is 13% above theirs."}, "in_ωB97M-V": {"dipole_moment_D": 0.57, "mean_polarisability_Å³": 6.57}, "atoms_in_ωB97X-D3(BJ)_Å": "S 0.000 0.000 0.000; F -1.070 -1.125 -0.286; F 1.036 -0.748 -0.928; F 1.080 1.108 0.314; F -1.024 0.729 0.956; F 0.525 -0.835 1.227; Cl -0.682 1.086 -1.599", "run_times": ["ωB97X-D3(BJ) relaxations of a neutral species, with its vibrations, and its single points in four functionals and with spin–orbit coupling, and its ions at that structure, its Hartree–Fock orbitals and its dipole in small fields, in PySCF (7 atoms): 516 s on 8 vCPUs (Intel Xeon).", "ωB97X-D3(BJ) single points of a neutral and its cation, with the neutral's Hartree–Fock orbitals and G0W0 levels, in PySCF (7 atoms): 74 s on 4 vCPUs (AMD EPYC)."]}